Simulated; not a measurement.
{"material": "amorphous SiO₂/largely crystalline HfO₂ with an oxide layer of 50% Dy and 50% La", "family": "dipole layers between amorphous silica and largely crystalline hafnia", "design": {"dopant": "La", "codopant": "Dy", "share": 50}, "added_cations_1e14_per_cm2": {"Dy": 3.63, "La": 3.63}, "method": "Learned potentials made this structure. NEP89 quenched the two films, and PET-MAD relaxed them, and then, with every mass set to 25 u, melted the middle of the stack at 5000 K, held it at 3200 K for 4.5 ps, cooled it to 1400 K in 9 ps and then to 100 K, and relaxed it. r²SCAN in our DFT code at 500 eV (PAW, Γ point, dipole correction) then relaxed it for up to 12 steps, towards 0.12 eV/Å. Atoms tagged 0 stayed where the potentials put them, and those tagged 2 moved as one body. The undoped stacks' and crystalline oxides' values were calculated beforehand in our DFT code, with the same PAW files. A threshold shift is the vacuum step of a blank, which is the same stack with a layer of HfO₂, less this stack's. The learned potential is poor for open 4f shells, so it melted Y in place of Dy, and only the DFT relaxation tells the two apart. There Dy is trivalent, with its 4f electrons held in the core, so their levels are left out of the gap.", "check_against_measurements": "This method missed its check: for six elements, differences between mean shifts were 0.32 V off, where 0.25 was allowed and predicting no change gives 0.44. That supports a large change's direction, and not its size. The other quantities are unchecked. Measured with Dy alone, in other stacks: about −0.25 V from a 1 nm cap, of which an unknown share reached the interface (Van Elshocht et al., Journal of Vacuum Science and Technology B 27, 209, 2009).", "limits": "There is no silicon channel, gate metal or fixed charge, and the layer was put at the interface by hand. The potentials have no explicit long-range electrostatics. PET-MAD's energies favour large dipoles more than r²SCAN's do, so it probably exaggerates differences between layers. The slab's free faces can set its gap. The melt's height is fixed by an assumed volume for each oxide, which the added thickness mostly repeats.", "note": "This is one small glass. Its step scatters from glass to glass by 0.6 to 1.2 V, depending on the layer, so only the mean of many is a prediction. A state's shares are as our DFT code divides it among the atoms, and another division would give other shares.", "caution": "Some of these results are doubtful; see the notes after them.", "zero_of_the_shifts": "The blank only adds HfO₂ to HfO₂, which should shift nothing, yet its vacuum step lies 0.26 ± 0.05 V from that of the stack with no layer, for an unknown cause. So the zero of these shifts is unsure by about that much, and those from the blank were mostly more negative than the measured ones.", "threshold_shift_of_all_cells_V": {"mean": -0.479, "standard_error": 0.073, "cells": 128, "mean_from_the_stack_with_no_layer": -0.215}, "r2SCAN": {"vacuum_step_hafnia_less_silica_eV": -0.303, "slab_gap_eV": 3.802, "highest_filled_state_shares": {"O": 0.94, "Si": 0.0, "Hf": 0.05, "Dy": 0.0, "La": 0.01}, "lowest_empty_state_shares": {"O": 0.39, "Si": 0.0, "Hf": 0.38, "Dy": 0.0, "La": 0.22}, "threshold_shift_V": -0.244, "largest_force_left_eV_per_angstrom": 0.149, "dopants": {"Dy": {"effective_coordination_number": 5.48, "oxygen_bond_angstrom": 2.294, "share_of_its_oxygens_on_Si": 0.44, "share_of_its_oxygens_on_Hf": 0.72}, "La": {"effective_coordination_number": 5.75, "oxygen_bond_angstrom": 2.427, "share_of_its_oxygens_on_Si": 0.13, "share_of_its_oxygens_on_Hf": 0.96}}, "Si_O_Si_bridges": 42, "oxygens_on_one_Si": 12, "O_O_bonds": 0}, "structure_from_the_learned_potentials": {"cell_angstrom": [10.5, 10.5, 29.0], "elements": "O O Si Si O O O O O Si O O O Si Si Si O O Si O Si O O Si O Si O Si O O O O O O O Si Si O Si O Si Si Si O O O Si Si O Si O O O O Si O O Si O O O O O O Si O O O O O Si O Hf O O O O Hf Hf Hf O O O O O Hf O Hf O Hf O O O O Hf Hf O O Hf O O O Hf Hf Hf O O O O Hf O O Hf O O Hf Hf O O O O O O O O Hf O Hf O O O O Hf O O O Hf Hf O Hf O O Hf O Dy O O Dy O O O O O Dy O La O O O La O La Dy La", "tags": "01011100010100111110101100111011011000000010000101000001101110110101001122121222111121212111222212121112122211222112112212211112111212212221121211111111111111111111", "positions_angstrom": [[4.548, 9.423, 6.214], [9.838, 3.485, 9.292], [1.286, 8.733, 8.823], [0.318, 2.257, 9.724], [4.124, 1.789, 13.235], [3.652, 0.744, 10.752], [8.358, 1.677, 8.384], [8.595, 7.397, 7.678], [8.01, 4.345, 7.489], [3.692, 6.399, 10.102], [7.079, 8.586, 5.724], [10.034, 1.148, 10.621], [4.397, 6.359, 8.601], [4.321, 5.8, 7.104], [5.54, 5.709, 12.61], [3.977, 0.405, 12.342], [9.197, 9.147, 9.812], [7.126, 5.891, 12.348], [5.433, 4.556, 17.304], [0.946, 1.65, 8.366], [9.339, 7.626, 9.13], [2.76, 8.645, 8.136], [5.931, 1.364, 9.62], [3.986, 3.388, 13.471], [8.089, 6.135, 5.498], [7.242, 4.876, 6.145], [5.405, 10.15, 12.284], [4.362, 1.797, 9.719], [6.635, 9.187, 14.426], [6.336, 0.711, 5.242], [2.93, 7.684, 10.653], [2.536, 5.208, 10.132], [6.229, 2.314, 7.282], [8.613, 6.713, 10.258], [2.716, 3.962, 12.557], [0.662, 1.818, 6.755], [0.393, 9.435, 6.148], [3.767, 2.085, 8.216], [6.037, 2.273, 5.684], [2.039, 2.406, 6.18], [8.977, 3.139, 7.953], [6.831, 1.205, 8.282], [10.193, 10.026, 10.778], [0.237, 0.528, 5.849], [6.647, 10.227, 7.661], [4.456, 2.57, 5.543], [3.451, 2.866, 6.799], [6.816, 9.632, 12.868], [1.895, 8.942, 5.706], [2.715, 3.844, 10.928], [9.952, 2.892, 6.67], [6.951, 3.549, 5.172], [3.434, 4.455, 7.081], [9.718, 8.455, 5.555], [8.378, 7.651, 6.09], [4.132, 3.206, 10.48], [1.429, 2.866, 10.721], [3.227, 8.516, 6.562], [10.371, 9.608, 12.297], [5.985, 5.331, 18.642], [2.801, 10.051, 13.076], [3.613, 6.975, 6.234], [3.559, 3.914, 14.939], [9.507, 6.84, 12.75], [6.135, 9.835, 6.164], [4.823, 5.982, 11.186], [0.512, 7.299, 9.0], [7.403, 8.426, 11.951], [0.296, 9.447, 7.761], [5.799, 5.492, 6.538], [8.187, 6.995, 11.824], [1.202, 9.632, 10.169], [1.621, 0.046, 22.298], [5.456, 8.8, 21.819], [7.053, 10.085, 20.111], [0.253, 0.05, 23.771], [4.183, 3.641, 17.926], [9.458, 1.796, 23.398], [1.62, 7.046, 22.297], [9.458, 8.794, 23.401], [3.489, 1.163, 16.811], [9.579, 3.988, 19.923], [1.841, 6.941, 20.131], [6.088, 8.525, 17.494], [5.501, 7.049, 23.777], [9.046, 9.138, 20.071], [8.313, 0.046, 23.826], [2.505, 3.032, 16.586], [2.733, 1.796, 22.014], [7.786, 5.043, 19.626], [7.308, 7.17, 20.153], [3.961, 9.14, 15.791], [0.254, 7.049, 23.771], [8.313, 3.547, 23.825], [4.206, 8.795, 23.402], [6.87, 7.046, 22.303], [1.421, 7.093, 14.134], [0.206, 5.302, 21.814], [10.142, 8.664, 17.077], [7.981, 1.796, 22.015], [4.165, 7.474, 19.583], [1.648, 9.07, 17.535], [7.71, 0.904, 18.387], [1.621, 3.546, 22.297], [5.832, 8.483, 19.424], [8.312, 7.045, 23.828], [5.502, 0.048, 23.776], [7.982, 5.297, 22.014], [7.991, 5.658, 15.25], [5.076, 10.301, 16.921], [7.984, 8.796, 22.015], [5.502, 3.548, 23.777], [4.205, 5.296, 23.403], [9.489, 0.555, 19.824], [8.841, 2.067, 15.043], [4.206, 1.795, 23.404], [8.4, 10.437, 15.042], [10.164, 7.879, 19.073], [0.206, 8.801, 21.814], [5.455, 5.301, 21.82], [1.587, 2.003, 15.043], [0.253, 3.548, 23.769], [3.06, 3.547, 23.825], [8.699, 5.124, 17.831], [8.567, 9.525, 18.074], [0.024, 2.327, 19.586], [8.885, 2.393, 17.889], [6.87, 0.045, 22.304], [10.197, 4.42, 14.975], [2.161, 5.033, 16.981], [0.152, 6.818, 16.583], [3.061, 0.046, 23.826], [9.834, 6.453, 14.741], [0.206, 1.801, 21.812], [2.734, 8.797, 22.011], [1.906, 0.033, 20.176], [9.457, 5.296, 23.399], [6.869, 3.547, 22.303], [5.454, 1.802, 21.819], [8.465, 3.813, 16.238], [4.949, 5.856, 16.452], [3.06, 7.046, 23.824], [2.444, 8.784, 19.341], [2.733, 5.297, 22.013], [1.645, 8.299, 12.3], [6.512, 3.64, 16.55], [5.771, 1.254, 18.448], [2.156, 10.354, 15.509], [1.856, 3.481, 20.21], [8.78, 8.254, 15.477], [5.335, 4.133, 13.007], [4.97, 6.61, 13.838], [1.166, 2.511, 17.958], [3.097, 6.188, 15.297], [7.944, 0.289, 13.107], [0.012, 2.605, 13.668], [7.043, 0.433, 16.436], [4.205, 9.837, 18.866], [10.384, 10.207, 15.698], [3.804, 5.295, 19.826], [6.832, 3.505, 20.266], [0.477, 5.561, 18.566], [6.508, 7.278, 15.546], [3.852, 1.611, 19.598]]}, "structure_after_r2SCAN": {"cell_angstrom": [10.5, 10.5, 29.0], "elements": "O O Si Si O O O O O Si O O O Si Si Si O O Si O Si O O Si O Si O Si O O O O O O O Si Si O Si O Si Si Si O O O Si Si O Si O O O O Si O O Si O O O O O O Si O O O O O Si O Hf O O O O Hf Hf Hf O O O O O Hf O Hf O Hf O O O O Hf Hf O O Hf O O O Hf Hf Hf O O O O Hf O O Hf O O Hf Hf O O O O O O O O Hf O Hf O O O O Hf O O O Hf Hf O Hf O O Hf O Dy O O Dy O O O O O Dy O La O O O La O La Dy La", "tags": "01011100010100111110101100111011011000000010000101000001101110110101001122121222111121212111222212121112122211222112112212211112111212212221121211111111111111111111", "positions_angstrom": [[4.548, 9.423, 6.214], [9.842, 3.472, 9.291], [1.286, 8.733, 8.823], [0.336, 2.264, 9.726], [4.557, 1.496, 12.969], [3.726, 0.598, 10.641], [8.358, 1.677, 8.384], [8.595, 7.397, 7.678], [8.01, 4.345, 7.489], [3.92, 6.395, 10.167], [7.079, 8.586, 5.724], [10.141, 1.118, 10.651], [4.397, 6.359, 8.601], [4.321, 5.8, 7.104], [5.963, 5.41, 12.357], [4.206, 0.117, 12.159], [9.224, 9.066, 9.94], [7.583, 5.424, 12.175], [6.265, 4.052, 16.891], [0.946, 1.65, 8.366], [9.362, 7.598, 9.118], [2.76, 8.645, 8.136], [5.967, 1.349, 9.623], [4.413, 3.087, 13.234], [8.089, 6.135, 5.498], [7.242, 4.876, 6.145], [5.536, 9.703, 12.065], [4.393, 1.732, 9.677], [6.815, 8.968, 14.363], [6.336, 0.711, 5.242], [3.231, 7.717, 10.705], [2.707, 5.265, 10.369], [6.229, 2.314, 7.282], [8.696, 6.538, 10.11], [2.969, 3.616, 12.547], [0.662, 1.818, 6.755], [0.393, 9.435, 6.148], [3.767, 2.085, 8.216], [6.037, 2.273, 5.684], [2.039, 2.406, 6.18], [8.977, 3.139, 7.953], [6.831, 1.205, 8.282], [10.221, 9.992, 10.875], [0.237, 0.528, 5.849], [6.647, 10.227, 7.661], [4.456, 2.57, 5.543], [3.451, 2.866, 6.799], [6.939, 9.284, 12.762], [1.895, 8.942, 5.706], [2.831, 3.795, 10.941], [9.952, 2.892, 6.67], [6.951, 3.549, 5.172], [3.434, 4.455, 7.081], [9.718, 8.455, 5.555], [8.378, 7.651, 6.09], [4.188, 3.159, 10.376], [1.484, 2.905, 10.672], [3.227, 8.516, 6.562], [10.54, 9.689, 12.426], [6.827, 4.803, 18.23], [3.013, 9.856, 12.96], [3.613, 6.975, 6.234], [4.241, 3.624, 14.72], [9.984, 6.66, 12.424], [6.135, 9.835, 6.164], [5.218, 5.928, 11.011], [0.512, 7.299, 9.0], [7.566, 7.941, 12.08], [0.296, 9.447, 7.761], [5.799, 5.492, 6.538], [8.516, 6.667, 11.724], [1.209, 9.549, 10.219], [2.47, -0.443, 21.855], [6.304, 8.311, 21.376], [7.858, 9.631, 19.71], [1.101, -0.439, 23.328], [5.062, 3.097, 17.55], [10.306, 1.307, 22.955], [2.469, 6.557, 21.854], [10.306, 8.305, 22.958], [4.454, 0.677, 16.233], [10.423, 3.437, 19.47], [2.647, 6.496, 19.706], [6.876, 8.007, 17.036], [6.35, 6.56, 23.334], [9.838, 8.623, 19.668], [9.161, -0.443, 23.383], [3.375, 2.595, 16.304], [3.581, 1.307, 21.571], [8.599, 4.53, 19.202], [8.107, 6.705, 19.717], [4.466, 8.386, 15.595], [1.102, 6.56, 23.328], [9.161, 3.058, 23.382], [5.054, 8.306, 22.959], [7.718, 6.557, 21.86], [2.011, 6.683, 13.794], [1.054, 4.813, 21.37], [10.781, 8.171, 16.65], [8.829, 1.307, 21.571], [5.006, 6.989, 19.168], [2.256, 8.614, 17.234], [8.549, 0.419, 17.951], [2.469, 3.057, 21.854], [6.646, 8.035, 18.979], [9.161, 6.556, 23.384], [6.35, -0.441, 23.332], [8.83, 4.808, 21.57], [8.687, 5.188, 14.89], [5.948, 9.743, 16.314], [8.832, 8.306, 21.572], [6.35, 3.059, 23.334], [5.053, 4.806, 22.96], [10.323, 0.042, 19.384], [9.58, 1.551, 14.528], [5.054, 1.306, 22.96], [9.155, 10.024, 14.457], [10.832, 7.304, 18.65], [1.055, 8.311, 21.371], [6.303, 4.812, 21.376], [2.354, 1.607, 14.855], [1.101, 3.058, 23.326], [3.909, 3.058, 23.382], [9.48, 4.573, 17.399], [9.283, 8.997, 17.719], [0.896, 1.768, 19.16], [9.804, 1.864, 17.385], [7.719, -0.444, 21.86], [10.884, 3.949, 14.553], [2.983, 4.596, 16.875], [0.853, 6.333, 16.159], [3.909, -0.443, 23.382], [10.498, 5.958, 14.381], [1.054, 1.312, 21.369], [3.583, 8.307, 21.568], [2.752, -0.448, 19.758], [10.306, 4.807, 22.956], [7.718, 3.058, 21.86], [6.303, 1.312, 21.376], [9.258, 3.287, 15.82], [5.709, 5.368, 16.117], [3.908, 6.557, 23.381], [3.285, 8.32, 18.928], [3.581, 4.807, 21.569], [1.782, 8.103, 12.236], [7.297, 3.12, 16.099], [6.591, 0.621, 17.905], [2.829, 9.93, 15.376], [2.685, 3.037, 19.773], [9.388, 7.822, 15.029], [5.648, 3.827, 12.536], [5.49, 6.259, 13.641], [2.238, 1.678, 17.665], [3.768, 6.116, 15.209], [8.081, -0.093, 12.729], [0.898, 2.04, 13.318], [8.003, -0.061, 16.016], [4.987, 9.331, 18.385], [11.096, 9.703, 15.285], [4.562, 4.809, 19.339], [7.711, 2.951, 19.808], [1.217, 5.122, 18.299], [7.195, 6.784, 15.167], [4.699, 1.076, 19.124]]}, "notes_on_the_results": {"known_limit": "Where our DFT code holds a lanthanide's 4f shell in the core, it uses pslibrary's PAW files with an added f projector. That projector was set by agreement with VASP, so a repeat in VASP isn't wholly independent. "}, "run_times": ["melt and quench of 2 cells with the learned potential PET-MAD, 64 runs (164 atoms): 2,774 to 5,912 s each on 4 vCPUs (AMD EPYC, Intel Xeon).", "r²SCAN relaxation in our DFT code, 128 runs (164 atoms): 111 to 2,070 s each on 16 vCPUs (AMD EPYC, Intel Xeon).", "HSE06 single point in our DFT code, 4 runs (164 atoms): 469 to 1,177 s each on 16 vCPUs (AMD EPYC, Intel Xeon)."]}